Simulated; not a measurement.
{"formula": "CaCeBr6", "space_group": "C2/m", "property": "effective masses", "method": {"name": "r²SCAN+rVV10 without spin–orbit coupling or phonons, as the bare bands' conductivity masses, averaged over each edge's carriers at 300 K", "program": "The DFT code and BoltzTraP2 26.3.1"}, "notes": ["A carrier's mass is the harmonic mean over directions.", "The distance to the next band is the least at one k-point, among the states within 0.1 eV of the edge.", "A density-of-states mass gives the effective density of states at 300 K, and can lie under the conductivity mass where a band isn't parabolic.", "Values are capped at 50 mₑ. A heavier mass is only rough, and the interpolation's noise can make it far too light.", "Coordinates of k are in the reciprocal axes of the conventional cell.", "The remaining notes are on the crystal's structure and ground state.", "r²SCAN leaves the 4f electron of trivalent Ce at the Fermi level, which can make an insulator a metal. A partly filled 4f shell has several states in r²SCAN, and a calculation can end in one that is up to 0.1 eV per atom above the lowest.", "The gap of a halide in r²SCAN+rVV10 is typically 25 to 35% too narrow, by our tests."], "caution": "Some of these results are doubtful; see the notes after them.", "structure": {"cell": {"a": 7.032, "b": 11.627, "c": 7.006, "beta": 107.16}, "sites": [["Ca", "2a", 0, 0, 0], ["Ce", "2d", 0, 0.5, 0.5], ["Br", "4i", 0.2488, 0, 0.7386], ["Br", "8j", 0.2384, 0.3345, 0.7473]], "relaxed_in": "r²SCAN+rVV10", "starting_structure": "a calculated one from the Alexandria database"}, "values": {"electron_mass_mₑ": "over 50", "electron_masses_by_direction_mₑ": {"at 15° from a": "over 50", "along b": "over 50", "at 15° from the normal to the ab plane": "over 50"}, "electron_mass_within_layers_mₑ": "over 50", "electron_density_of_states_mass_mₑ": 41, "effective_density_of_conduction_states_at_300_K_per_cm3": 6.7e+21, "conduction_bottom_at": "zone-boundary point k = (0, 1, 0.5)", "distance_to_the_next_conduction_band_eV": 0.09, "hole_mass_mₑ": 2.9, "hole_masses_by_direction_mₑ": {"at 3° from [10−1]": 1.6, "at 3° from [101]": 3.9, "along b": 5.9}, "hole_mass_within_layers_mₑ": 2.3, "hole_density_of_states_mass_mₑ": 4.4, "effective_density_of_valence_states_at_300_K_per_cm3": 2.3e+20, "valence_top_at": "near k = (0.6, 0, −0.61)", "distance_to_the_next_valence_band_eV": 0.06}, "ground_state": {"method": "r²SCAN+rVV10", "program": "dft", "energy_above_hull_meV_per_atom": 32, "magnetic_order": "none"}, "notes_on_the_results": {"notes": ["The conduction band comes within 0.02 eV of its bottom at a point near k = (0.6, 0, −0.61) too.", "Electrons, whose edge lies at the zone-boundary point k = (0, 1, 0.5): 2900 mₑ at 15° from a, 3600 along b and 5400 at 15° from the normal to the ab plane, with a harmonic mean of 3700. Within the layers the mass runs from 2800 mₑ at 15° from a to 5400 at 15° from the normal to the ab plane, with a harmonic mean of 3700. Their band comes within 0.02 eV of that edge at a point near k = (0.6, 0, −0.61), where the gap counts as direct. Their density-of-states mass, with all bands and valleys, is 41.3 mₑ. At the edge's own wavevector, the next band lies 0.14 eV higher. Among the states within 0.1 eV of the edge, that vertical distance falls to about 0.09 eV.", "HSE06 puts the conduction bottom at zone-boundary point k = (0, 1, 0), so the electrons' masses may differ from these.", "The gap of these bands, 1.24 eV, is well under HSE06's with spin–orbit coupling, 2.24, so their edges may be other states than the real ones, or have other shapes.", "The conduction band may be cerium's 4f, which r²SCAN misplaces.", "The remaining notes are on the crystal's structure and ground state.", "Its Ce comes out tetravalent, with no moment, which is doubtful in a compound without N, O, F or Cl: in our tests Ce was trivalent in all 30 such compounds that had a gap and a measured structure, though most of their formulas ask for that. So the real crystal, if it exists, may have moments on Ce, and then a narrower gap or none, whatever the method's usual error."], "on_the_method": {"known_error": "We have no test on bands as narrow as its electrons', whose masses depend strongly on the functional, and whose real carriers often hop as small polarons."}}, "run_times": {"this_property": ["r²SCAN+rVV10 single point with band energies, 2 runs (8 atoms, 32 k-points): 11 s (bands at 1 k-point) and 30 s (bands at 60 k-points) on 4 vCPUs (Intel Xeon).", "r²SCAN+rVV10 single point with band energies, 4 runs (8 atoms, 32 k-points): from 5 s (bands at 266 k-points) to 18 s (bands at 320 k-points) on 16 vCPUs, summing to 38 s.", "BoltzTraP2, band interpolation and Boltzmann transport (8 atoms, 12 bands, 578 irreducible k-points): 7 s on 4 vCPUs (Intel Xeon).", "Together these used 13 vCPU-minutes."]}}